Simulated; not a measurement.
{"formula": "TiS3", "space_group": "Cmcm", "property": "Seebeck coefficient against doping and temperature", "of": {"carriers": "electrons"}, "method": {"name": "Boltzmann equation at a constant relaxation time, on r²SCAN's bands with spin–orbit coupling and without rVV10", "program": "The DFT code and BoltzTraP2 26.3.1", "known_error": "In our tests on 18 doped crystals with gaps under 1 eV in r²SCAN, it missed 76 measured coefficients by 24 μV/K in the median, and nine in ten by under 100. Our checks add no k-points between the lines that a note describes, so a value can occasionally be off by several times what they show, above all where many bands cross near an edge, as in a supercell."}, "notes": ["The undoped values hang on the gap, and the coefficient above all on the assumption that electrons and holes have the same relaxation time. At 300 K they hold only for a perfect crystal, since a real one's defects can outnumber so few carriers.", "Each mass is that of one parabolic band with as many electrons and the same conductivity or Seebeck coefficient. Those are of the electrons alone, and count the undoped crystal's own among them.", "The values without an axis are for grains of all orientations side by side.", "While one sign of carrier conducts, the coefficient depends on how the relaxation time changes with energy, and not on its length. The second set of values has scattering in proportion to the density of states, which in doped crystals missed measurements by more, nearly always falling short, and sometimes had the wrong sign.", "The highest power factor is sought among the dopings of 10¹⁷ to 10²¹ per cm³ that give the coefficient the carriers' own sign, and leave the Fermi level within 0.5 eV of the gap.", "Doping only moves the Fermi level in the static crystal's bands, which is crude at 10²¹ per cm³. Phonon drag and polarons are left out, and whether the crystal can be so doped or so heated isn't calculated."], "caution": "Some of these results are doubtful; see the notes after them.", "values": {"net_doping_per_cm3": [1e+18, 1e+19, 1e+20, 1e+21], "seebeck_coefficient_microvolt_per_K": {"300 K": [-512, -316, -140, -42], "600 K": [-119, -381, -220, -82], "900 K": [8, -124, -264, -118]}, "seebeck_coefficient_with_scattering_by_density_of_states_microvolt_per_K": {"300 K": [-460, -266, -95, -5], "600 K": [-13, -314, -164, -30], "900 K": [63, -45, -195, -57]}, "seebeck_coefficient_by_axis_microvolt_per_K": {"a": {"300 K": [-507, -311, -134, -15], "600 K": [194, -311, -200, -40], "900 K": [219, 120, -209, -82]}, "b": {"300 K": [-499, -303, -118, -41], "600 K": [-170, -355, -185, -78], "900 K": [-57, -166, -235, -113]}, "c": {"300 K": [-516, -320, -144, -47], "600 K": [-277, -402, -229, -88], "900 K": [-100, -219, -278, -123]}}, "conductivity_over_relaxation_time_1e18_per_ohm_m_s": {"300 K": [0.031, 0.31, 3.0, 23], "600 K": [0.096, 0.3, 2.8, 22], "900 K": [0.63, 0.67, 2.6, 21]}, "conductivity_over_relaxation_time_by_axis_1e18_per_ohm_m_s": {"a": {"300 K": [0.018, 0.17, 1.6, 8.8], "600 K": [0.091, 0.16, 1.4, 7.9], "900 K": [0.63, 0.54, 1.2, 7.1]}, "b": {"300 K": [0.011, 0.1, 0.95, 3.6], "600 K": [0.025, 0.082, 0.72, 3.8], "900 K": [0.13, 0.15, 0.58, 3.8]}, "c": {"300 K": [0.066, 0.66, 6.5, 57], "600 K": [0.17, 0.65, 6.2, 55], "900 K": [1.1, 1.3, 6.0, 53]}}, "undoped_seebeck_coefficient_microvolt_per_K": {"300 K": 72, "600 K": 34, "900 K": 24}, "undoped_seebeck_coefficient_with_scattering_by_density_of_states_microvolt_per_K": {"300 K": 229, "600 K": 118, "900 K": 74}, "undoped_seebeck_coefficient_by_axis_microvolt_per_K": {"a": {"300 K": 500, "600 K": 305, "900 K": 228}, "b": {"300 K": -24, "600 K": -34, "900 K": -43}, "c": {"300 K": -238, "600 K": -145, "900 K": -84}}, "undoped_conductivity_over_relaxation_time_1e18_per_ohm_m_s": {"300 K": 0.00063, "600 K": 0.093, "900 K": 0.63}, "undoped_conductivity_over_relaxation_time_by_axis_1e18_per_ohm_m_s": {"a": {"300 K": 0.00074, "600 K": 0.11, "900 K": 0.64}, "b": {"300 K": 0.00019, "600 K": 0.023, "900 K": 0.13}, "c": {"300 K": 0.00095, "600 K": 0.15, "900 K": 1.1}}, "undoped_carriers_of_each_sign_per_cm3": {"300 K": 9000000000000000.0, "600 K": 1.5e+18, "900 K": 1.1e+19}, "fermi_level_above_the_conduction_band_bottom_eV": {"300 K": [-0.09, -0.03, 0.06, 0.26], "600 K": [-0.2, -0.11, 0.02, 0.25], "900 K": [-0.22, -0.19, -0.04, 0.22]}, "conductivity_mass_in_electron_masses": {"300 K": [0.9, 0.9, 0.94, 1.2], "600 K": [0.99, 0.99, 1.0, 1.3], "900 K": [1.1, 1.1, 1.1, 1.3]}, "seebeck_mass_in_electron_masses": {"300 K": [1.2, 1.2, 1.2, 1.4], "600 K": [1.2, 1.2, 1.2, 1.4], "900 K": [null, 1.3, 1.3, 1.5]}, "highest_power_factor_over_relaxation_time_1e10_W_per_m_K2_s": {"300 K": 5.9, "600 K": 16, "900 K": 30}, "doping_at_that_power_factor_per_cm3": {"300 K": 1e+20, "600 K": 3e+20, "900 K": 9e+20}, "seebeck_coefficient_at_that_power_factor_microvolt_per_K": {"300 K": -132, "600 K": -136, "900 K": -122}, "gap_of_these_bands_eV": 0.41}, "structure": {"cell": {"a": 4.993, "b": 17.749, "c": 3.404}, "sites": [["Ti", "4c", 0, 0.175, 0.25], ["S", "4c", 0, 0.7253, 0.25], ["S", "8g", 0.204, 0.9095, 0.25]], "relaxed_in": "r²SCAN+rVV10", "starting_structure": "a calculated one from the Alexandria database"}, "ground_state": {"method": "r²SCAN+rVV10", "program": "dft", "energy_above_hull_meV_per_atom": 5, "magnetic_order": "none"}, "notes_on_the_results": {"notes": ["The undoped crystal's own electrons and holes change the coefficient by 10 μV/K or more up to 10¹⁹ per cm³ at 600 K and up to 10²⁰ at 900 K, and the second set's often at heavier doping and lower temperature too. Those values, of which some even have their sign reversed, hang on the gap, and on giving electrons and holes the same relaxation time. r²SCAN usually makes a gap too narrow. HSE06 gives these bands a gap of 1.00 eV.", "The bands have a gap of 0.41 eV, against a gap of 0.41 eV without spin–orbit coupling.", "Within 0.3 eV of their bottom, the conduction bands have minima at the zone-boundary point k = (0, 1, 0) (one valley) and at a point near k = (0.54, 0.01, 0) (2 valleys, 0.24 eV higher). Here k is in the reciprocal axes of the conventional cell. Valleys with a barrier of under 15 meV between them count as one. Where two bands cross, the interpolation can make the crossing look like a valley.", "The sums count the calculated bands' states within 1.2 eV of the band edges, with BoltzTraP2's limit on the Fermi function's argument (fd._FD_XMAX) set to 60. For the second set, our script finds the mean squared velocity at each energy in bins of 0.005 meV, on up to eight randomly shifted k-meshes.", "BoltzTraP2 interpolated the bands from 310 k-points that symmetry leaves distinct, and misses further points near the edges by about 1 meV. The crystal's lattice planes lie up to 8.9 Å apart, so each k-point near a band edge was put on a line of 16 across the zone, at right angles to those planes. As a check, the sums were repeated with lines of half as many, and with a Fourier series that is smoother from one line to the next, each time with other random shifts. That changes the given tables of Seebeck coefficients and conductivities by 2% or less, with a coefficient's size taken as at least 86 μV/K and at most 500. A Seebeck mass is also null where the coefficient is under 10 μV/K in size.", "The remaining notes are on the crystal's structure and ground state.", "The crystal lies 5 meV per atom above another structure of this formula, a measured one (COD 1520546) in space group P2_1/m.", "In r²SCAN+rVV10, a gap as narrow as this crystal's is often half the real one, or less."]}, "run_times": {"this_property": ["r²SCAN single point, 2 runs (8 atoms): 6 s (60 k-points) and 8 s (288 k-points) on 4 vCPUs (AMD EPYC).", "r²SCAN single point with band energies, 3 runs (8 atoms, 160 k-points): from 9 s (bands at 25 k-points) to 14 s (bands at 166 k-points) on 4 vCPUs (AMD EPYC), summing to 32 s.", "r²SCAN+SOC single point with band energies, 3 runs (8 atoms, 120 k-points): from 9 s (bands at 59 k-points) to 13 s (bands at 88 k-points) on 16 vCPUs (AMD EPYC), summing to 33 s.", "r²SCAN+SOC single point with band energies (8 atoms, 120 k-points, bands at 133 k-points): 46 s on 4 vCPUs (Intel Xeon).", "BoltzTraP2, band interpolation and Boltzmann transport, 3 runs (8 atoms, 9 bands): from 11 s to 16 s (both of those: 310 irreducible k-points) on 4 vCPUs (AMD EPYC), summing to 42 s.", "BoltzTraP2, band interpolation and search for valleys (8 atoms, 9 bands, 183 irreducible k-points): 3 s on 4 vCPUs (AMD EPYC).", "Together these used 18 vCPU-minutes."]}}